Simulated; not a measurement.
{"formula": "AgCu2InF8", "space_group": "I-4", "property": "band gap", "method": {"name": "HSE06, without phonons or spin–orbit coupling", "program": "dft", "known_error": "In our tests on 44 magnetic insulators of 3d metals, HSE06 missed the measured gap, mostly an edge of absorption, by 0.7 eV on average, and was usually too wide."}, "notes": ["The least direct gap is taken within one spin.", "HSE06's band edges were sought on its k-mesh, at points where the ground state's bands lie at or near their edges, and where its own levels pointed to a narrower gap. So a place that symmetry doesn't fix is usually taken from those bands, and is only rough.", "Excitations within a partly filled d shell can absorb light far below this gap.", "HSE06 with spin–orbit coupling isn't set up here for magnets.", "Spin–orbit coupling, which is left out, may change this gap.", "Coordinates of k are in the reciprocal axes of the conventional cell.", "The remaining notes are on the crystal's structure and ground state.", "r²SCAN can choose the wrong magnetic order, or give one to a crystal that really has none."], "caution": "The crystal's structure or ground state is in some doubt; see the notes after the results.", "values": {"band_gap_eV": 2.63, "gap_type": "indirect", "valence_top_at": "zone-boundary point k = (0.5, 0, 0.5)", "conduction_bottom_at": "zone-boundary point k = (0.5, 0.5, 0)", "least_direct_gap_eV": 2.7, "least_direct_gap_at": "near k = (0.59, 0.26, 0)", "band_gap_with_spin_orbit_eV": null, "sizes_of_the_largest_moments_within_atomic_spheres_μB": {"Cu": 0.82}}, "structure": {"cell": {"a": 5.406, "c": 10.274}, "sites": [["Ag", "2a", 0, 0, 0], ["Cu", "2b", 0, 0, 0.5], ["Cu", "2c", 0, 0.5, 0.25], ["In", "2d", 0, 0.5, 0.75], ["F", "8g", 0.1277, 0.3004, 0.5689], ["F", "8g", 0.1917, 0.7744, 0.1952]], "relaxed_in": "r²SCAN", "starting_structure": "a calculated one from the Alexandria database"}, "ground_state": {"method": "r²SCAN", "program": "dft", "energy_above_hull_meV_per_atom": 87, "band_gap_eV": 0.46, "magnetic_order": "ferromagnetic", "kind_of_order_is_decided_in_this_method": false}, "notes_on_the_results": {"notes": ["Both edges belong to the minority spin.", "The remaining notes are on the crystal's structure and ground state.", "The magnetic order is undecided, since the lowest states are too close to rank with confidence."]}, "run_times": {"this_property": ["HSE06 single point with band energies (12 atoms, 4×4×4 k-mesh, bands at 3 k-points, spin-polarised): 54 s on 16 vCPUs (AMD EPYC)."]}}